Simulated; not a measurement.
{"formula": "MnGaGe", "space_group": "P4/nmm", "property": "optical response and colour of a metal", "method": {"name": "r²SCAN", "program": "dft", "known_error": "In our tests on 21 metals, its reflectance near 633 nm missed the measured one by 4 percentage points in the median, but by 19 to 28 in copper, TiN and AuAl₂, and in an earlier test by 38 in VN."}, "notes": ["The spectrum is that of independent particles, without local fields or spin–orbit coupling. The free electrons' damping isn't calculated, but taken as 0.1 eV. The transitions between bands are smeared by 0.1 eV, and their lifetimes, which would smooth peaks and dips, are left out.", "A reflectance is a flat surface's at normal incidence, and the colour is that of its mirror reflection in daylight. They and ε are means over polarisations. The film is free-standing and has that mean ε, and the sunlight is AM1.5G. The sphere is far smaller than the wavelength, and a value for a range is a mean over photon energy. The dip is the lowest clear local minimum from 390 to 750 nm, and its place is only rough.", "These are the figures of the magnetic order that is given, and can change much with that order. The plasma energy and colour can be far off if the moments are false.", "The lowest plasmon is taken as the first energy at which ε₁ rises through zero with an ε₂ under 2, or under 5 if that zero is sharp. The strongest peak of energy loss can lie far higher. Over 8 eV ε₁ often grazes zero, so the plasmon can be many eV wide, and another zero could have counted. Its energy hasn't been tested against measurement.", "The remaining notes are on the crystal's structure and ground state.", "r²SCAN can give a metal moments that are too large, or that the real one lacks, and can choose the wrong order.", "r²SCAN's large moments on Mn made several metals' volumes over 5% too large in our tests."], "values": {"unscreened_plasma_energy_of_free_electrons_eV": 4.6, "least_unscreened_plasma_energy_over_polarisations_eV": 4.55, "polarisation_of_plasmon_and_onset": "none, as they are those of the mean ε", "lowest_plasmon_eV": 15.89, "interband_onset_eV": null, "reflectance_percent": {"450 nm": 51, "550 nm": 50, "633 nm": 52, "650 nm": 53}, "permittivity_at_633_nm": {"ε1": 1.8, "ε2": 19}, "dip_in_reflectance": {"wavelength_nm": 570, "reflectance_percent": 49}, "interband_ε2": {"0.5 eV": 41, "0.75 eV": 27, "1 eV": 21, "1.25 eV": 28, "1.5 eV": 34, "2 eV": 19, "3 eV": 21, "5 eV": 12}, "colour_CIELAB": {"L*": 77, "a*": 0, "b*": -2, "C*": 2}, "sunlight_absorbed_by_an_opaque_piece_percent": 43, "daylight_through_a_10_nm_film_percent": 23, "width_of_hyperbolic_range_eV": 0.0, "absorption_of_a_small_sphere_in_water_um2_per_um3": {"400 to 700 nm": 12, "700 to 1350 nm": 4.6}, "mean_interband_ε2_from_800_to_2500_nm": 29}, "structure": {"origin_choice": 2, "cell": {"a": 4.055, "c": 5.904}, "sites": [["Mn", "2a", 0.75, 0.25, 0], ["Ga", "2c", 0.25, 0.25, 0.2995], ["Ge", "2c", 0.25, 0.25, 0.7227]], "relaxed_in": "r²SCAN", "starting_structure": "a calculated one from the Materials Project"}, "ground_state": {"method": "r²SCAN", "program": "dft", "energy_above_hull_meV_per_atom": 41, "magnetic_order": "antiferromagnetic"}, "notes_on_the_results": {"notes": ["The free electrons' plasma energy is 4.60 eV (4.6 across c and 4.5 along c). The mean ε₁ first rises through zero at 0.97 eV, but with an ε₂ of 24 that is too damped to count as a plasmon. The lowest zero that is sharp, or has little loss, is the plasmon at 15.89 eV.", "Up to 8 eV, the mean ε₂ of the transitions between bands has local peaks of 41 at 0.5 eV and 36 at 1.4 eV. It is already over 1 at 0.3 eV, the lowest energy that is looked at, so no onset is given. A clear window, in which it stays under 1 just above the plasmon, is looked for only where the plasmon lies under 5 eV.", "At 633 nm, depending on the polarisation, it reflects 54% across c and 48% along c, a contrast of 6 points.", "The absorption of a small sphere of it in water has no strong, clear peak between 0.5 and 5 eV, but rises to 44 μm² per μm³ by 5 eV. The sphere's plasmon needs ε₁ near −3.5 and a small ε₂.", "From 2.46 eV to 3.08 eV, ε₁ is negative for one polarisation and positive for another, and that is the widest of several such stretches. But to count as hyperbolic it has to be larger in size than ε₂ in both, and no such range is 0.05 eV wide. Within that stretch it comes nearest at 2.96 eV, where ε is −2.4 + 16i across c and 12 + 30i along c."]}, "run_times": {"this_property": ["r²SCAN single point with independent-particle optics (6 atoms, 864 k-points, 40 empty bands, spin-polarised): 14 min on 4 vCPUs (AMD EPYC)."]}}